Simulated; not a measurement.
{"material": "amorphous Y₂O₃ on AlGaAs₂", "family": "amorphous insulators on silicon, germanium and other cubic channels", "design": {"channel": "AlGaAs2", "host": "Y", "guest": null, "share": 0.1, "nitrogen": 0}, "what": "one periodic stack of amorphous Y₂O₃ and AlGaAs₂(001), with two interfaces", "formula": "Al24Ga24Y50As40O87", "method": "A stack is periodic, with two abrupt interfaces on AlGaAs₂(001), and has no native oxide, interlayer, hydrogen or fixed charge. Both of the channel's faces end in Al and Ga. The insulator has just enough extra anions to take the electrons of the faces' cut bonds. The channel is an unstrained, ordered cell of eight atoms, and not a random alloy. The insulator was melted and quenched between the faces by the learned potential PET-MAD, with every mass set to 25 u, under restraints that keep the channel whole, its back bonds free of anions, the anions apart and the film unpolarised. Then r²SCAN relaxed it for up to about eight steps at one k-point, with the channel's inner planes held, and lined up the two sides by the potentials at their atoms. The insulator's edges are medians over 6 cells of the glass alone, which PET-MAD quenched and r²SCAN relaxed. They are from PBE0 with 1/ε∞ of exact exchange, in one snapshot of PET-MAD's zero-point and 300 K vibrations. The channel's edges are HSE06's at r²SCAN's lattice, with the valence edge raised as spin–orbit coupling raises r²SCAN's. The code is our DFT code, but for the channel's lattice and spin–orbit shift and the glass's ε∞, which are VASP's.", "check_against_measurements": {"summary": "This method failed its check, against internal photoemission from one group on 12 channels and photoemission from seven groups on silicon. Between channels, a change in the insulator's conduction edge over the channel's valence edge was 0.68 eV off (root mean square), where 0.5 was allowed and predicting no change gives 0.70. A change of insulator was 0.69 eV off for electrons, against 0.64, and 0.87 for holes, against 0.92. Without silica, both were about twice as far off as predicting no change. Against internal photoemission, the conduction edges of insulators other than silica lay 0.5 eV too low on silicon, on average, and 0.5 eV too high on germanium. Barriers for holes were 0.7 eV too high on average, and Al₂O₃'s and HfO₂'s on silicon 0.9 to 2.3 eV too high. Nine of the alloy channels weren't compared, SiGe among them. The channel's gap, which the barrier for electrons subtracts, is unchecked, as are the density, the permittivity and the bonds.", "properties": {}}, "caveats": ["The potential feels no long-range field, and it sets where the ions near the interface end up, and so the interface's dipole. Melting eight pairs again in r²SCAN moved their mean barriers by up to 0.7 eV, and the standard errors leave that out.", "A stack has a gap if r²SCAN gives it over 0.3 eV at its one k-point. The others are averaged in, and the mean is unsound if they are the majority.", "By our own rule, a cell is partly crystallised if its cations' strongest Bragg peak is over half a perfect crystal's. Glassy ones have 0.15 to 0.4 of it, and some lie between.", "The hybrid's gaps of these glasses can miss those of real films by about 2 eV either way. Silica's is 9.9 eV against a measured 8.9 (Afanas'ev and Stesmans, 2000)."], "this_stack": {"electron_barrier_ev": 1.004, "hole_barrier_ev": 2.724, "r2scan_gap_at_one_k_point_ev": 1.877}, "mean_of_all_stacks": {"electron_barrier_ev": 1.066, "hole_barrier_ev": 2.662, "percent_with_a_gap": 100.0}, "partly_crystallised": false, "strongest_bragg_peak_of_the_cations": 0.273, "mean_atom_of_the_channel_faces": {"bonds_to_insulator_anions": 2.062, "bonds_to_insulator_cations": 0.0, "bonds_along_the_face": 0.0, "share_with_under_four_bonds": 0.062}, "largest_force_left_ev_angstrom": 0.077, "quench_ps": 13.8, "structure_from_learned_potential": {"lattice_angstrom": [[11.347, 0.0, 0.0], [0.0, 11.347, 0.0], [0.0, 0.0, 31.89]], "sites_fractional": [["Al", 0.0193, 0.0361, 0.4524], ["Ga", 0.2197, 0.2162, 0.4323], ["Al", 0.038, 0.5619, 0.4563], ["Ga", 0.252, 0.7501, 0.4434], ["Al", 0.5261, 0.0253, 0.471], ["Ga", 0.7355, 0.2515, 0.4466], ["Al", 0.51, 0.5128, 0.4431], ["Ga", 0.7265, 0.726, 0.4395], ["As", 0.1218, 0.3931, 0.4062], ["As", 0.3873, 0.114, 0.4045], ["As", 0.122, 0.8858, 0.4044], ["As", 0.3748, 0.6261, 0.3988], ["As", 0.626, 0.3807, 0.3988], ["As", 0.8785, 0.1351, 0.4046], ["As", 0.6158, 0.8845, 0.405], ["As", 0.8857, 0.6258, 0.4021], ["Al", 0.0011, 0.2592, 0.3583], ["Ga", 0.2528, 0.0005, 0.3575], ["Al", 0.0038, 0.7574, 0.3572], ["Ga", 0.2498, 0.4991, 0.3561], ["Al", 0.4985, 0.2481, 0.357], ["Ga", 0.7499, 0.0005, 0.3591], ["Al", 0.5039, 0.7563, 0.3568], ["Ga", 0.7567, 0.5024, 0.3558], ["As", 0.1246, 0.125, 0.3114], ["As", 0.3754, 0.375, 0.3114], ["As", 0.1246, 0.625, 0.3114], ["As", 0.3754, 0.875, 0.3114], ["As", 0.6246, 0.125, 0.3114], ["As", 0.8754, 0.375, 0.3114], ["As", 0.6246, 0.625, 0.3114], ["As", 0.8754, 0.875, 0.3114], ["Al", 0.0, 0.0, 0.2669], ["Ga", 0.25, 0.25, 0.2669], ["Al", 0.0, 0.5, 0.2669], ["Ga", 0.25, 0.75, 0.2669], ["Al", 0.5, 0.0, 0.2669], ["Ga", 0.75, 0.25, 0.2669], ["Al", 0.5, 0.5, 0.2669], ["Ga", 0.75, 0.75, 0.2669], ["As", 0.1246, 0.375, 0.2224], ["As", 0.3754, 0.125, 0.2224], ["As", 0.1246, 0.875, 0.2224], ["As", 0.3754, 0.625, 0.2224], ["As", 0.6246, 0.375, 0.2224], ["As", 0.8754, 0.125, 0.2224], ["As", 0.6246, 0.875, 0.2224], ["As", 0.8754, 0.625, 0.2224], ["Al", 0.0, 0.25, 0.1779], ["Ga", 0.25, 0.0, 0.1779], ["Al", 0.0, 0.75, 0.1779], ["Ga", 0.25, 0.5, 0.1779], ["Al", 0.5, 0.25, 0.1779], ["Ga", 0.75, 0.0, 0.1779], ["Al", 0.5, 0.75, 0.1779], ["Ga", 0.75, 0.5, 0.1779], ["As", 0.1246, 0.125, 0.1334], ["As", 0.3754, 0.375, 0.1334], ["As", 0.1246, 0.625, 0.1334], ["As", 0.3754, 0.875, 0.1334], ["As", 0.6246, 0.125, 0.1334], ["As", 0.8754, 0.375, 0.1334], ["As", 0.6246, 0.625, 0.1334], ["As", 0.8754, 0.875, 0.1334], ["Al", 0.0025, 0.9958, 0.0892], ["Ga", 0.2543, 0.2472, 0.0885], ["Al", 0.9943, 0.5061, 0.0891], ["Ga", 0.2433, 0.7562, 0.0883], ["Al", 0.4926, 0.0056, 0.0867], ["Ga", 0.7472, 0.2524, 0.0875], ["Al", 0.5015, 0.497, 0.0884], ["Ga", 0.7418, 0.7562, 0.0877], ["As", 0.1202, 0.3754, 0.0491], ["As", 0.3813, 0.1352, 0.0392], ["As", 0.1135, 0.8725, 0.0375], ["As", 0.3741, 0.6303, 0.047], ["As", 0.6148, 0.3685, 0.0394], ["As", 0.8797, 0.1215, 0.047], ["As", 0.6063, 0.8756, 0.0398], ["As", 0.8704, 0.6356, 0.0432], ["Al", 0.0173, 0.2347, 0.0037], ["Ga", 0.2267, 0.0291, 0.9993], ["Al", 0.9478, 0.7795, 0.9905], ["Ga", 0.25, 0.4968, 0.0079], ["Al", 0.4692, 0.2915, 0.9787], ["Ga", 0.7595, 0.9926, 0.0038], ["Al", 0.4973, 0.7247, 0.9933], ["Ga", 0.7177, 0.5306, 0.0041], ["Y", 0.4717, 0.7774, 0.88], ["Y", 0.6215, 0.6598, 0.613], ["O", 0.9438, 0.8551, 0.5721], ["Y", 0.7927, 0.8928, 0.5282], ["O", 0.4061, 0.0111, 0.6187], ["O", 0.604, 0.623, 0.4624], ["Y", 0.5313, 0.7542, 0.5163], ["Y", 0.0663, 0.1985, 0.6734], ["O", 0.1282, 0.6117, 0.824], ["O", 0.2589, 0.9448, 0.9504], ["O", 0.8603, 0.4714, 0.5745], ["O", 0.6775, 0.1597, 0.751], ["O", 0.1423, 0.6615, 0.4777], ["Y", 0.7763, 0.4593, 0.8384], ["Y", 0.0473, 0.9349, 0.743], ["O", 0.9439, 0.3177, 0.9668], ["Y", 0.885, 0.4582, 0.647], ["Y", 0.9798, 0.4965, 0.9347], ["O", 0.5932, 0.3883, 0.8329], ["O", 0.1696, 0.3201, 0.7161], ["O", 0.4056, 0.7215, 0.947], ["Y", 0.2235, 0.7702, 0.8049], ["Y", 0.035, 0.4174, 0.5539], ["O", 0.2571, 0.5384, 0.6732], ["O", 0.9992, 0.7155, 0.9431], ["O", 0.9836, 0.5434, 0.7055], ["O", 0.0131, 0.045, 0.6312], ["O", 0.8892, 0.0956, 0.8442], ["O", 0.5809, 0.1471, 0.6625], ["O", 0.3382, 0.8043, 0.4895], ["O", 0.3962, 0.3187, 0.6633], ["O", 0.1364, 0.1593, 0.9814], ["O", 0.0212, 0.8441, 0.6832], ["O", 0.7891, 0.5038, 0.9529], ["Y", 0.0006, 0.2588, 0.857], ["O", 0.2408, 0.9829, 0.8056], ["Y", 0.5351, 0.281, 0.7769], ["O", 0.8806, 0.3362, 0.798], ["O", 0.4218, 0.964, 0.8775], ["O", 0.4269, 0.7813, 0.8067], ["Y", 0.1851, 0.9518, 0.6383], ["O", 0.6247, 0.1259, 0.8925], ["Y", 0.5263, 0.2607, 0.5094], ["O", 0.2251, 0.1761, 0.6261], ["Y", 0.4603, 0.9859, 0.8053], ["O", 0.7176, 0.6013, 0.7901], ["O", 0.7179, 0.9403, 0.6566], ["Y", 0.7101, 0.2639, 0.6934], ["Y", 0.3878, 0.1257, 0.681], ["O", 0.468, 0.975, 0.7331], ["O", 0.4913, 0.7309, 0.662], ["O", 0.4524, 0.4322, 0.4853], ["O", 0.1746, 0.561, 0.9621], ["O", 0.471, 0.51, 0.6126], ["Y", 0.611, 0.0119, 0.6058], ["O", 0.3883, 0.3107, 0.5673], ["O", 0.5675, 0.3577, 0.939], ["Y", 0.2333, 0.46, 0.8414], ["Y", 0.2333, 0.9969, 0.8798], ["Y", 0.4966, 0.2585, 0.8772], ["O", 0.3511, 0.3801, 0.8909], ["O", 0.9008, 0.302, 0.6987], ["Y", 0.8531, 0.1362, 0.78], ["O", 0.1539, 0.1643, 0.8855], ["O", 0.6024, 0.3972, 0.7226], ["Y", 0.5281, 0.0244, 0.9389], ["Y", 0.9999, 0.7263, 0.8596], ["O", 0.9424, 0.9853, 0.4957], ["Y", 0.01, 0.049, 0.5571], ["Y", 0.3293, 0.1092, 0.5675], ["Y", 0.2448, 0.3765, 0.6251], ["O", 0.6458, 0.7871, 0.738], ["O", 0.7791, 0.7258, 0.4958], ["Y", 0.1151, 0.6736, 0.6895], ["O", 0.2313, 0.7642, 0.7358], ["Y", 0.8904, 0.897, 0.6342], ["O", 0.6007, 0.6198, 0.8802], ["Y", 0.437, 0.78, 0.7268], ["Y", 0.6617, 0.9735, 0.719], ["Y", 0.7553, 0.2906, 0.944], ["Y", 0.3469, 0.6565, 0.6288], ["Y", 0.0118, 0.3924, 0.7487], ["O", 0.7258, 0.3315, 0.5024], ["O", 0.4258, 0.0947, 0.5076], ["O", 0.1903, 0.7622, 0.6264], ["O", 0.3842, 0.2304, 0.7395], ["Y", 0.2032, 0.7524, 0.9456], ["O", 0.691, 0.1022, 0.9688], ["O", 0.2146, 0.501, 0.5707], ["O", 0.9618, 0.4975, 0.4968], ["O", 0.6024, 0.9247, 0.5026], ["Y", 0.7474, 0.9882, 0.872], ["O", 0.6575, 0.9471, 0.8135], ["Y", 0.7685, 0.5329, 0.5147], ["O", 0.4358, 0.1701, 0.8207], ["O", 0.3752, 0.4337, 0.7914], ["Y", 0.3986, 0.5035, 0.5465], ["O", 0.8388, 0.8751, 0.9743], ["O", 0.7337, 0.3334, 0.629], ["O", 0.0515, 0.3692, 0.6272], ["O", 0.6194, 0.1478, 0.4644], ["O", 0.9776, 0.2372, 0.5515], ["O", 0.0067, 0.8124, 0.7959], ["O", 0.6455, 0.8239, 0.5773], ["O", 0.885, 0.581, 0.879], ["Y", 0.2191, 0.177, 0.7701], ["O", 0.6222, 0.8614, 0.9151], ["Y", 0.6608, 0.5926, 0.7224], ["Y", 0.4554, 0.5217, 0.9228], ["O", 0.0999, 0.4001, 0.8935], ["Y", 0.536, 0.3247, 0.6182], ["O", 0.203, 0.0461, 0.7006], ["O", 0.1301, 0.133, 0.4689], ["O", 0.1753, 0.809, 0.8797], ["O", 0.3578, 0.4015, 0.9778], ["O", 0.8394, 0.3335, 0.8872], ["O", 0.6063, 0.6287, 0.9756], ["Y", 0.7432, 0.6944, 0.9167], ["Y", 0.7816, 0.8037, 0.7911], ["Y", 0.7888, 0.2499, 0.566], ["O", 0.3789, 0.6999, 0.5613], ["O", 0.8219, 0.8086, 0.8622], ["O", 0.0288, 0.1309, 0.7508], ["O", 0.1296, 0.3199, 0.8054], ["O", 0.8, 0.0531, 0.5758], ["O", 0.4745, 0.596, 0.7416], ["O", 0.7461, 0.5965, 0.6593], ["O", 0.3711, 0.6059, 0.8649], ["Y", 0.3594, 0.4283, 0.7202], ["O", 0.5969, 0.1952, 0.5703], ["O", 0.1918, 0.9657, 0.5642], ["Y", 0.2225, 0.286, 0.9315], ["Y", 0.5025, 0.5695, 0.8117], ["Y", 0.2111, 0.7772, 0.5402], ["O", 0.603, 0.5822, 0.5482], ["O", 0.4097, 0.1846, 0.9412], ["O", 0.8449, 0.9561, 0.7493]]}, "structure_after_r2scan": {"lattice_angstrom": [[11.347, 0.0, 0.0], [0.0, 11.347, 0.0], [0.0, 0.0, 31.89]], "sites_fractional": [["Al", 0.0197, 0.0287, 0.4523], ["Ga", 0.2201, 0.2125, 0.4312], ["Al", 0.0337, 0.5565, 0.4547], ["Ga", 0.2454, 0.7461, 0.444], ["Al", 0.5483, 0.0145, 0.4776], ["Ga", 0.7405, 0.2486, 0.4472], ["Al", 0.5168, 0.5086, 0.4425], ["Ga", 0.7362, 0.7246, 0.44], ["As", 0.1224, 0.3894, 0.4058], ["As", 0.3881, 0.1126, 0.4044], ["As", 0.122, 0.8827, 0.4036], ["As", 0.3749, 0.6237, 0.4004], ["As", 0.6268, 0.3731, 0.3985], ["As", 0.8803, 0.1325, 0.4048], ["As", 0.6181, 0.8825, 0.4086], ["As", 0.8857, 0.6223, 0.4002], ["Al", 0.0008, 0.2573, 0.3581], ["Ga", 0.2529, 0.001, 0.3576], ["Al", 0.0033, 0.7559, 0.3566], ["Ga", 0.2501, 0.4983, 0.3564], ["Al", 0.4948, 0.2455, 0.3566], ["Ga", 0.7493, 0.0014, 0.3601], ["Al", 0.5024, 0.7553, 0.3584], ["Ga", 0.7546, 0.4997, 0.3557], ["As", 0.1246, 0.125, 0.3114], ["As", 0.3754, 0.375, 0.3114], ["As", 0.1246, 0.625, 0.3114], ["As", 0.3754, 0.875, 0.3114], ["As", 0.6246, 0.125, 0.3114], ["As", 0.8754, 0.375, 0.3114], ["As", 0.6246, 0.625, 0.3114], ["As", 0.8754, 0.875, 0.3114], ["Al", 0.0, 0.0, 0.2669], ["Ga", 0.25, 0.25, 0.2669], ["Al", 0.0, 0.5, 0.2669], ["Ga", 0.25, 0.75, 0.2669], ["Al", 0.5, 0.0, 0.2669], ["Ga", 0.75, 0.25, 0.2669], ["Al", 0.5, 0.5, 0.2669], ["Ga", 0.75, 0.75, 0.2669], ["As", 0.1246, 0.375, 0.2224], ["As", 0.3754, 0.125, 0.2224], ["As", 0.1246, 0.875, 0.2224], ["As", 0.3754, 0.625, 0.2224], ["As", 0.6246, 0.375, 0.2224], ["As", 0.8754, 0.125, 0.2224], ["As", 0.6246, 0.875, 0.2224], ["As", 0.8754, 0.625, 0.2224], ["Al", 0.0, 0.25, 0.1779], ["Ga", 0.25, 0.0, 0.1779], ["Al", 0.0, 0.75, 0.1779], ["Ga", 0.25, 0.5, 0.1779], ["Al", 0.5, 0.25, 0.1779], ["Ga", 0.75, 0.0, 0.1779], ["Al", 0.5, 0.75, 0.1779], ["Ga", 0.75, 0.5, 0.1779], ["As", 0.1246, 0.125, 0.1334], ["As", 0.3754, 0.375, 0.1334], ["As", 0.1246, 0.625, 0.1334], ["As", 0.3754, 0.875, 0.1334], ["As", 0.6246, 0.125, 0.1334], ["As", 0.8754, 0.375, 0.1334], ["As", 0.6246, 0.625, 0.1334], ["As", 0.8754, 0.875, 0.1334], ["Al", 0.0022, 0.9944, 0.0877], ["Ga", 0.2585, 0.243, 0.0887], ["Al", 0.9981, 0.5027, 0.0886], ["Ga", 0.2472, 0.7512, 0.0879], ["Al", 0.4985, 0.0003, 0.0857], ["Ga", 0.7504, 0.248, 0.0876], ["Al", 0.5052, 0.4927, 0.0883], ["Ga", 0.7449, 0.7541, 0.0874], ["As", 0.1242, 0.3688, 0.0483], ["As", 0.3863, 0.1299, 0.0391], ["As", 0.117, 0.8661, 0.0375], ["As", 0.3791, 0.6235, 0.0458], ["As", 0.6187, 0.3602, 0.0395], ["As", 0.876, 0.1158, 0.0428], ["As", 0.6106, 0.8695, 0.0361], ["As", 0.8753, 0.6336, 0.043], ["Al", 0.0297, 0.2214, 0.0032], ["Ga", 0.2385, 0.0144, 0.999], ["Al", 0.9568, 0.7721, 0.9892], ["Ga", 0.2632, 0.4811, 0.0069], ["Al", 0.4791, 0.2702, 0.9776], ["Ga", 0.7625, 0.9814, 0.9958], ["Al", 0.5078, 0.7088, 0.9917], ["Ga", 0.7274, 0.5197, 0.0053], ["Y", 0.4796, 0.7455, 0.8784], ["Y", 0.6378, 0.6655, 0.6161], ["O", 0.9693, 0.8541, 0.5742], ["Y", 0.8096, 0.8785, 0.5334], ["O", 0.4296, 0.0068, 0.6162], ["O", 0.6124, 0.6193, 0.4613], ["Y", 0.5162, 0.7443, 0.5098], ["Y", 0.0792, 0.1894, 0.6747], ["O", 0.1412, 0.5883, 0.8224], ["O", 0.2774, 0.9313, 0.9501], ["O", 0.8623, 0.4618, 0.574], ["O", 0.6935, 0.1353, 0.7541], ["O", 0.1366, 0.6562, 0.4759], ["Y", 0.783, 0.436, 0.8405], ["Y", 0.0667, 0.9234, 0.7461], ["O", 0.9657, 0.3007, 0.9631], ["Y", 0.8934, 0.4408, 0.6488], ["Y", 0.0005, 0.4848, 0.9381], ["O", 0.6014, 0.3625, 0.8294], ["O", 0.1789, 0.3125, 0.7178], ["O", 0.4161, 0.7008, 0.9456], ["Y", 0.2342, 0.7486, 0.8037], ["Y", 0.0393, 0.4168, 0.5524], ["O", 0.2616, 0.5325, 0.671], ["O", 0.0128, 0.7003, 0.9442], ["O", 0.9911, 0.5304, 0.7072], ["O", 0.0211, 0.0457, 0.6306], ["O", 0.9049, 0.0725, 0.8492], ["O", 0.5737, 0.1596, 0.6583], ["O", 0.331, 0.7983, 0.4901], ["O", 0.3998, 0.3225, 0.6624], ["O", 0.1473, 0.1434, 0.9815], ["O", 0.0349, 0.8402, 0.6816], ["O", 0.8053, 0.4855, 0.9555], ["Y", 0.0089, 0.2426, 0.86], ["O", 0.2246, 0.9585, 0.8036], ["Y", 0.5493, 0.2601, 0.7714], ["O", 0.8938, 0.3147, 0.8015], ["O", 0.4142, 0.9261, 0.876], ["O", 0.4427, 0.757, 0.8065], ["Y", 0.1805, 0.9387, 0.6393], ["O", 0.598, 0.0683, 0.8754], ["Y", 0.5346, 0.2581, 0.5105], ["O", 0.2395, 0.1694, 0.6264], ["Y", 0.4992, 0.9726, 0.8134], ["O", 0.733, 0.5759, 0.7921], ["O", 0.7538, 0.013, 0.6673], ["Y", 0.7373, 0.2158, 0.6902], ["Y", 0.3884, 0.1274, 0.676], ["O", 0.4946, 0.9514, 0.7422], ["O", 0.5018, 0.7367, 0.6622], ["O", 0.4641, 0.4345, 0.487], ["O", 0.1906, 0.5466, 0.9604], ["O", 0.4841, 0.512, 0.6115], ["Y", 0.6308, 0.0262, 0.6092], ["O", 0.3998, 0.3075, 0.5676], ["O", 0.5796, 0.3333, 0.9379], ["Y", 0.2445, 0.4377, 0.8418], ["Y", 0.2302, 0.9735, 0.8755], ["Y", 0.5093, 0.2375, 0.8741], ["O", 0.3639, 0.3551, 0.8898], ["O", 0.9186, 0.2881, 0.699], ["Y", 0.8678, 0.1129, 0.7852], ["O", 0.1641, 0.1447, 0.8854], ["O", 0.6372, 0.3653, 0.7203], ["Y", 0.5178, 0.9927, 0.9327], ["Y", 0.0144, 0.6986, 0.8603], ["O", 0.9484, 0.9772, 0.4967], ["Y", 0.0204, 0.0492, 0.5568], ["Y", 0.3417, 0.0996, 0.5681], ["Y", 0.2512, 0.3719, 0.6229], ["O", 0.673, 0.7589, 0.7368], ["O", 0.7991, 0.7223, 0.4943], ["Y", 0.1204, 0.6624, 0.6892], ["O", 0.2459, 0.7442, 0.7347], ["Y", 0.89, 0.9023, 0.6347], ["O", 0.6145, 0.588, 0.8796], ["Y", 0.4583, 0.763, 0.7307], ["Y", 0.684, 0.9486, 0.7274], ["Y", 0.7724, 0.2808, 0.948], ["Y", 0.36, 0.655, 0.6301], ["Y", 0.0211, 0.3754, 0.7515], ["O", 0.7293, 0.3343, 0.5013], ["O", 0.4398, 0.0888, 0.5084], ["O", 0.1973, 0.7515, 0.6229], ["O", 0.3937, 0.2194, 0.7364], ["Y", 0.2163, 0.739, 0.9468], ["O", 0.7051, 0.0746, 0.952], ["O", 0.2191, 0.4949, 0.5685], ["O", 0.9596, 0.4926, 0.4956], ["O", 0.6076, 0.9092, 0.5132], ["Y", 0.7634, 0.9647, 0.8782], ["O", 0.6883, 0.9218, 0.8128], ["Y", 0.7716, 0.5337, 0.5149], ["O", 0.429, 0.153, 0.8171], ["O", 0.3809, 0.4178, 0.7902], ["Y", 0.4031, 0.4994, 0.5479], ["O", 0.8488, 0.8638, 0.9692], ["O", 0.7541, 0.3114, 0.63], ["O", 0.0594, 0.3605, 0.6257], ["O", 0.6382, 0.1365, 0.469], ["O", 0.9895, 0.2368, 0.5478], ["O", 0.0201, 0.7844, 0.7963], ["O", 0.7176, 0.8373, 0.6], ["O", 0.8993, 0.5543, 0.8809], ["Y", 0.2394, 0.1596, 0.7734], ["O", 0.6278, 0.8326, 0.9131], ["Y", 0.6821, 0.5605, 0.7241], ["Y", 0.4656, 0.497, 0.923], ["O", 0.1117, 0.3829, 0.8947], ["Y", 0.5528, 0.3279, 0.6217], ["O", 0.2134, 0.0357, 0.6997], ["O", 0.1312, 0.1265, 0.4667], ["O", 0.1848, 0.7839, 0.8802], ["O", 0.3687, 0.3827, 0.9762], ["O", 0.8318, 0.3017, 0.8875], ["O", 0.6169, 0.612, 0.9745], ["Y", 0.7535, 0.6696, 0.9166], ["Y", 0.807, 0.7767, 0.793], ["Y", 0.8015, 0.2507, 0.5642], ["O", 0.381, 0.6963, 0.5614], ["O", 0.8377, 0.7847, 0.8644], ["O", 0.0417, 0.117, 0.7534], ["O", 0.1404, 0.2992, 0.8073], ["O", 0.8165, 0.0544, 0.5745], ["O", 0.4942, 0.5718, 0.7399], ["O", 0.7508, 0.5756, 0.6591], ["O", 0.3837, 0.5791, 0.8644], ["Y", 0.3545, 0.4173, 0.7202], ["O", 0.6109, 0.1999, 0.5706], ["O", 0.2023, 0.9617, 0.5656], ["Y", 0.2347, 0.2634, 0.9312], ["Y", 0.5144, 0.5436, 0.8108], ["Y", 0.2062, 0.7722, 0.5452], ["O", 0.6152, 0.6109, 0.5489], ["O", 0.4229, 0.1632, 0.9398], ["O", 0.8684, 0.9353, 0.7532]]}, "definitions": "The barrier for holes is the channel's valence edge less the insulator's, and that for electrons is the insulator's conduction edge less the channel's. By our own rule, the glass's valence edge passes over one filled level for every 20 anions, which in oxides usually puts it 0.2 to 0.7 eV under the highest, and with nitrogen can put it further. Its conduction edge passes over up to as many empty levels that are spread over fewer than ten atoms.", "run_times": ["r²SCAN and HSE06 on the channel's crystal in our DFT code (8 atoms): 41 s on 16 vCPUs (AMD EPYC).", "melt, quench and vibrations of the glass with PET-MAD, 6 runs (100 atoms): 794 to 1,457 s each on 4 vCPUs (AMD EPYC, Intel Xeon).", "r²SCAN relaxation of the glass in our DFT code, 6 runs (100 atoms): 71 to 793 s each on 16 vCPUs (AMD EPYC, Intel Xeon).", "levels of the glass in our DFT code, once with HSE06 and twice with dielectric-dependent PBE0, 6 runs (100 atoms): 268 to 374 s each on 16 vCPUs (AMD EPYC, Intel Xeon).", "melt and quench of the insulator on the channel with PET-MAD, 10 runs (225 atoms): 452 to 1,203 s each on 16 vCPUs (AMD EPYC, Intel Xeon).", "r²SCAN relaxation of the stack in our DFT code, 10 runs (225 atoms): 166 to 620 s each on 16 vCPUs (AMD EPYC, Intel Xeon)."]}